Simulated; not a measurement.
{"property": "hyperfine couplings of a paramagnetic defect, as ESR and ENDOR would see them", "host": "monoclinic HfO₂", "formula": "HfO2", "defect": "Sn on a site of Hf next to Zr on a site of Hf", "symbol": "Sn_Hf–Zr_Hf", "charge": -1, "spin_S": "1/2", "method": "Every coupling is calculated by DFT, and not measured, in the plane-wave PAW program VASP 6.6.1 (a patched build), with the tensors as in Szász, Hornos, Marsman and Gali (Phys. Rev. B 88, 075202). Each is under its method's name: the screened hybrid HSE06; DD-PBE0, an unscreened hybrid with a share of 1/ε∞ = 0.22 of exact exchange (with ε∞ from r²SCAN in our DFT code); the meta-GGA r²SCAN; or the GGA PBEsol. With less exact exchange a trapped carrier tends to spread further. The cell has 144 sites, on r²SCAN's lattice from our DFT code, with the Γ point alone, a cutoff of 400 eV and the PAW files Hf_sv, O, Sn_d_GW and Zr_sv_GW. The starting structure and the spin came from an earlier search over sites, shapes and spins, in r²SCAN and HSE06 in our DFT code. HSE06 relaxed it at that spin, aiming at forces under 0.05 eV/Å. Each method was then made self-consistent at that one structure and spin, from HSE06's orbitals. The contact term includes VASP's perturbative term for the core's polarisation at O, which VASP finds with a GGA's potential in every method. It leaves out the frozen core's polarisation at Hf, Sn and Zr. No quadrupole coupling is given for Hf, as the field gradient there depends too much on the PAW file or on spin–orbit coupling. The calculation is scalar-relativistic, with no spin–orbit coupling, and so has no g shift and no orbital term. It has no vibrations either. Nuclear spins, moments and abundances are from EasySpin's table, after Stone (IAEA INDC(NDS)-0658 and 0650).", "lab_check": "For nuclei other than transition-metal guests' own, the method passed its check against 73 measured couplings of 45 centres: HSE06's median error in a coupling's size was 7%, with 65 within 30%. DD-PBE0's was 7%, r²SCAN's 10% and PBEsol's 19%. HSE06's median error in 16 measured quadrupole couplings' sizes was 8%, and 58 of 71 centres had the point group of their source's model. Signs weren't checked, and many of the measured values were read from abstracts or from others' tables. Another 8 measured centres have no finished calculation.", "known_error": "In tests in HSE06 on a few centres, the largest coupling of the atom with the most spin changed by up to 7% in a cell twice as large (5 centres, in SiC, AlN, Si₃N₄ and HfO₂), by up to 3% with a higher cutoff and finer grids (9 centres), and by under 1% when relaxed further (10). In the first two of those tests, weaker couplings changed by up to 11% and 6%. All of those were at the Γ point. For five more centres in smaller cells of InGaZnO₄, In₂O₃ and ZnO, three of them at a mean-value point, the higher cutoff and finer grids changed none by over 4%. In narrower gaps the spin reaches further, and the errors are larger: for Se⁺ in Si, in PBEsol, 512 sites on a mesh changed the nearest Si's coupling by about 20%, and a weaker one by over a factor of two. Each PAW file was tested on a few small radicals or free ions, against all-electron X2C in PySCF in the same functional, with the coupling's operator by our own code. Each isotope below has VASP's error in a for the worst test with s-like spin, and for the worst with pure p or d spin, whose a comes from polarisation alone, where there was such a test. Those errors are percentages of the all-electron HSE06 value, and a positive one lies on the side away from zero. With p or d spin, much of r²SCAN's and PBEsol's difference from HSE06 in a is this error in the core's treatment, so b and the atoms' spins compare the functionals more fairly. The field gradients weren't tested in that way. Quadrupole couplings of B, Zn, Ga, Ge and In may be somewhat off. Searching 61 defects again, with three times the random moves, found a lower state at 7 of their 183 stable charges (4%).", "definitions": "Couplings are for H = S·A·I, with the state's whole spin S, and include the sign of the isotope's magnetic moment. The isotropic part a is the contact term. The axial part b is half of the dipolar principal value of largest size, so an axial tensor has a + 2b along its axis and a − b across it. At g = 2, 28.0 MHz splits a line by 1 mT. Vzz is the electric field gradient's principal value of largest size, and η is |Vxx − Vyy|/|Vzz|. In the methods other than HSE06, b and Vzz are from the principal values whose axes lie nearest to HSE06's. An atom's spin is the net spin, in electrons, of all the space that is nearer to it than to any other atom, so a vacancy's is shared among its neighbours. The parts by angular momentum are those within its PAW sphere, which misses much of a diffuse orbital and can take in some of a neighbour's. Places are in Å from the defect's middle. They and the axes are in the Cartesian frame of the primitive cell below. A small v is a vacancy.", "notes": ["In the search this charge was never the lowest, at any Fermi level in the gap, so it would be seen only out of equilibrium, as after light or irradiation.", "A small a of Zr is rough, and wasn't used in finding the point group. The couplings were calculated with VASP's fine grid doubled. "], "structure_in_HSE06": {"in_words": "One Sn lies on a 7-fold site of Hf, with 7 O at 2.07 to 2.51 Å. One Zr lies on a 7-fold site of Hf, with 7 O at 2.02 to 2.27 Å. Those two atoms are 3.87 Å apart.", "atoms_as_element_x_y_z_spin": ["Sn -1.40 -1.32 0.24 0.41", "Zr 1.40 1.32 -0.24 0.02", "O -0.32 0.30 -0.55 0.07", "O 0.24 2.86 0.48 0.00", "O 0.35 -2.38 0.51 0.06", "O 0.67 1.98 -2.15 0.00", "O -0.71 -0.61 2.16 0.04", "O 2.08 -0.17 1.19 0.00", "O 2.99 2.44 -1.22 0.00", "O 2.54 2.36 1.41 0.00", "O 2.50 -0.25 -1.45 0.00", "O -2.20 -2.83 -1.30 0.09", "O -2.65 -2.91 1.44 0.06", "O -3.14 -0.10 1.26 0.06", "O -2.71 -0.15 -1.55 0.05"]}, "spin_on_all_atoms_by_element": {"HSE06": {"Hf": 0.07, "O": 0.5, "Sn": 0.41, "Zr": 0.02}, "DD-PBE0": {"Hf": 0.07, "O": 0.5, "Sn": 0.4, "Zr": 0.02}, "r²SCAN": {"Hf": 0.09, "O": 0.5, "Sn": 0.39, "Zr": 0.02}, "PBEsol": {"Hf": 0.1, "O": 0.52, "Sn": 0.35, "Zr": 0.02}}, "isotopes": {"¹¹⁹Sn": {"I": "1/2", "γ/2π_MHz/T": -15.966, "natural_abundance_percent": 8.59, "tests_on_radicals": {"with s-like spin": {"all_electron_a_in_HSE06_MHz": -4108, "VASP's_error_percent": {"HSE06": -2, "r²SCAN": -3, "PBEsol": 4}}, "with pure p spin": {"all_electron_a_in_HSE06_MHz": -1134, "VASP's_error_percent": {"HSE06": -9, "r²SCAN": -22, "PBEsol": 8}}, "VASP's_error_in_b_in_HSE06_percent": 0}}, "⁹¹Zr": {"I": "5/2", "γ/2π_MHz/T": -3.975, "Q_barn": -0.176, "natural_abundance_percent": 11.22, "tests_on_radicals": {"with pure d spin": {"all_electron_a_in_HSE06_MHz": 241, "VASP's_error_percent": {"HSE06": 16, "r²SCAN": 58}}, "with s-like spin": {"all_electron_a_in_HSE06_MHz": -255, "VASP's_error_percent": {"HSE06": -12, "r²SCAN": -9, "PBEsol": -10}}, "VASP's_error_in_b_in_HSE06_percent": 0}}, "¹⁷O": {"I": "5/2", "γ/2π_MHz/T": -5.774, "Q_barn": -0.0256, "natural_abundance_percent": 0.038, "tests_on_radicals": {"with s-like spin": {"all_electron_a_in_HSE06_MHz": -275, "VASP's_error_percent": {"HSE06": 3, "r²SCAN": 15, "PBEsol": 6}}, "with pure p spin": {"all_electron_a_in_HSE06_MHz": -58.8, "VASP's_error_percent": {"HSE06": 5, "r²SCAN": 69, "PBEsol": 19}}, "VASP's_error_in_b_in_HSE06_percent": 2}}, "¹⁷⁷Hf": {"I": "7/2", "γ/2π_MHz/T": 1.728, "Q_barn": 3.37, "natural_abundance_percent": 18.6, "tests_on_radicals": {"with pure d spin": "none", "with s-like spin": {"all_electron_a_in_HSE06_MHz": 511, "VASP's_error_percent": {"HSE06": 10, "r²SCAN": 10, "PBEsol": 12}}, "VASP's_error_in_b_in_HSE06_percent": -7}}}, "about_the_shells": "No symmetry was imposed on the runs. The approximate point group has those of the crystal's operations that keep the nearby atoms within 0.07 Å (0.2 Å in a flexible network, if its bonds match), and the main spins and their couplings within 15%, in HSE06 or on a mesh if one was run. Spins and tensors are averaged over it, since the supercell and its k-point often have less symmetry than the defect. Where they split like nuclei by more than that, the group found is too low. A shell is the nuclei of one element that lie about as far from the defect's middle and whose principal values match within about 5% of the largest, by symmetry or by chance. Its values are their mean, and its place, neighbours and axis are those of one of them. Only the defect's own atoms, those with the most spin and the most strongly coupled are given, and none that lies nearly as close to the defect's image in the next cell. The values are for one frozen structure, whose spin can be gathered on fewer atoms than ESR finds. A real centre that hops or tunnels between like distortions shows their average, and one on another of the host's sites may differ.", "approximate_point_group": "C1", "shells": [{"nucleus": "¹¹⁹Sn", "count": 1, "role": "the defect's own and the one with the most spin in HSE06", "place_Å": "-1.40 -1.32 0.24", "neighbours": "6 O at 2.07 to 2.36 Å", "spin_on_each_atom": {"HSE06": 0.41, "DD-PBE0": 0.404, "r²SCAN": 0.392, "PBEsol": 0.352}, "spin_in_its_sphere_in_HSE06": {"s": 0.53, "p": 0.042, "d": -0.003, "f": 0.002}, "isotropic_a_MHz": {"HSE06": -25692, "DD-PBE0": -25472, "r²SCAN": -26631, "PBEsol": -22701}, "axial_b_MHz": {"HSE06": -68.9, "DD-PBE0": -67.3, "r²SCAN": -65.1, "PBEsol": -53.8}, "principal_values_in_HSE06_MHz": [-25830, -25628, -25619]}, {"nucleus": "⁹¹Zr", "count": 1, "role": "the defect's own", "place_Å": "1.40 1.32 -0.24", "from_the_nearest_atom_with_the_most_spin_Å": 3.87, "neighbours": "7 O at 2.02 to 2.27 Å", "spin_on_each_atom": {"HSE06": 0.017, "DD-PBE0": 0.017, "r²SCAN": 0.021, "PBEsol": 0.022}, "spin_in_its_sphere_in_HSE06": {"s": 0.002, "d": 0.014}, "isotropic_a_MHz": {"HSE06": -1.31, "DD-PBE0": -1.43, "r²SCAN": -0.24, "PBEsol": -0.17}, "axial_b_MHz": {"HSE06": -0.94, "DD-PBE0": -0.95, "r²SCAN": -0.93, "PBEsol": -1.13}, "principal_values_in_HSE06_MHz": [-3.19, -0.87, 0.13], "axis_of_b_in_HSE06": "0.87 0.31 0.37", "quadrupole_coupling_eQVzz/h_MHz": {"HSE06": -26.9, "DD-PBE0": -26.8, "r²SCAN": -26.6, "PBEsol": -26.4}, "η_in_HSE06": 0.51}, {"nucleus": "¹⁷O", "count": 1, "place_Å": "-2.20 -2.83 -1.30", "from_the_nearest_atom_with_the_most_spin_Å": 2.31, "neighbours": "3 Hf at 2.12 to 2.19 Å and 1 Sn at 2.31 Å", "spin_on_each_atom": {"HSE06": 0.093, "DD-PBE0": 0.093, "r²SCAN": 0.091, "PBEsol": 0.089}, "spin_in_its_sphere_in_HSE06": {"s": 0.012, "p": 0.059}, "isotropic_a_MHz": {"HSE06": -105, "DD-PBE0": -103, "r²SCAN": -103, "PBEsol": -86.6}, "core's_part_of_a_in_HSE06_MHz": 8.44, "axial_b_MHz": {"HSE06": -12.0, "DD-PBE0": -12.0, "r²SCAN": -11.6, "PBEsol": -11.0}, "principal_values_in_HSE06_MHz": [-129, -92.9, -92.6], "axis_of_b_in_HSE06": "0.35 0.66 0.66", "quadrupole_coupling_eQVzz/h_MHz": {"HSE06": -0.83, "DD-PBE0": -0.84, "r²SCAN": -0.87, "PBEsol": -1.02}, "η_in_HSE06": 0.37}, {"nucleus": "¹⁷O", "count": 1, "place_Å": "-0.32 0.30 -0.55", "from_the_nearest_atom_with_the_most_spin_Å": 2.1, "neighbours": "1 Zr at 2.02 Å, 1 Hf at 2.10 Å and 1 Sn at 2.10 Å", "spin_on_each_atom": {"HSE06": 0.066, "DD-PBE0": 0.066, "r²SCAN": 0.064, "PBEsol": 0.065}, "spin_in_its_sphere_in_HSE06": {"s": 0.009, "p": 0.046}, "isotropic_a_MHz": {"HSE06": -78.4, "DD-PBE0": -77.7, "r²SCAN": -76.7, "PBEsol": -68.0}, "core's_part_of_a_in_HSE06_MHz": 6.62, "axial_b_MHz": {"HSE06": -9.49, "DD-PBE0": -9.53, "r²SCAN": -8.98, "PBEsol": -8.7}, "principal_values_in_HSE06_MHz": [-97.4, -69.2, -68.7], "axis_of_b_in_HSE06": "0.52 0.80 -0.30", "quadrupole_coupling_eQVzz/h_MHz": {"HSE06": -2.73, "DD-PBE0": -2.71, "r²SCAN": -2.64, "PBEsol": -2.72}, "η_in_HSE06": 0.4}, {"nucleus": "¹⁷O", "count": 1, "place_Å": "0.35 -2.38 0.51", "from_the_nearest_atom_with_the_most_spin_Å": 2.07, "neighbours": "2 Hf at 2.01 to 2.10 Å and 1 Sn at 2.07 Å", "spin_on_each_atom": {"HSE06": 0.061, "DD-PBE0": 0.062, "r²SCAN": 0.06, "PBEsol": 0.063}, "spin_in_its_sphere_in_HSE06": {"s": 0.007, "p": 0.046}, "isotropic_a_MHz": {"HSE06": -64.0, "DD-PBE0": -63.6, "r²SCAN": -63.2, "PBEsol": -57.3}, "core's_part_of_a_in_HSE06_MHz": 6.92, "axial_b_MHz": {"HSE06": -9.51, "DD-PBE0": -9.58, "r²SCAN": -9.29, "PBEsol": -9.23}, "principal_values_in_HSE06_MHz": [-83.0, -54.5, -54.4], "axis_of_b_in_HSE06": "0.89 -0.33 0.31", "quadrupole_coupling_eQVzz/h_MHz": {"HSE06": -2.07, "DD-PBE0": -2.05, "r²SCAN": -1.95, "PBEsol": -2.01}, "η_in_HSE06": 0.55}, {"nucleus": "¹⁷O", "count": 1, "place_Å": "-2.65 -2.91 1.44", "from_the_nearest_atom_with_the_most_spin_Å": 2.35, "neighbours": "3 Hf at 2.10 to 2.21 Å and 1 Sn at 2.35 Å", "spin_on_each_atom": {"HSE06": 0.055, "DD-PBE0": 0.056, "r²SCAN": 0.053, "PBEsol": 0.054}, "spin_in_its_sphere_in_HSE06": {"s": 0.007, "p": 0.029}, "isotropic_a_MHz": {"HSE06": -61.2, "DD-PBE0": -60.5, "r²SCAN": -59.8, "PBEsol": -51.4}, "core's_part_of_a_in_HSE06_MHz": 3.94, "axial_b_MHz": {"HSE06": -6.14, "DD-PBE0": -6.17, "r²SCAN": -5.83, "PBEsol": -5.61}, "principal_values_in_HSE06_MHz": [-73.5, -55.2, -55.0], "axis_of_b_in_HSE06": "0.46 0.72 -0.52", "quadrupole_coupling_eQVzz/h_MHz": {"HSE06": -1.39, "DD-PBE0": -1.41, "r²SCAN": -1.48, "PBEsol": -1.54}, "η_in_HSE06": 0.19}, {"nucleus": "¹⁷O", "count": 1, "place_Å": "-3.14 -0.10 1.26", "from_the_nearest_atom_with_the_most_spin_Å": 2.36, "neighbours": "3 Hf at 2.11 to 2.20 Å and 1 Sn at 2.36 Å", "spin_on_each_atom": {"HSE06": 0.062, "DD-PBE0": 0.062, "r²SCAN": 0.059, "PBEsol": 0.059}, "spin_in_its_sphere_in_HSE06": {"s": 0.006, "p": 0.035}, "isotropic_a_MHz": {"HSE06": -50.9, "DD-PBE0": -50.1, "r²SCAN": -50.7, "PBEsol": -40.6}, "core's_part_of_a_in_HSE06_MHz": 5.3, "axial_b_MHz": {"HSE06": -7.48, "DD-PBE0": -7.49, "r²SCAN": -7.02, "PBEsol": -6.61}, "principal_values_in_HSE06_MHz": [-65.8, -43.5, -43.3], "axis_of_b_in_HSE06": "-0.58 0.55 0.60", "quadrupole_coupling_eQVzz/h_MHz": {"HSE06": -0.71, "DD-PBE0": -0.73, "r²SCAN": -0.86, "PBEsol": -0.92}, "η_in_HSE06": 0.77}, {"nucleus": "¹⁷⁷Hf", "count": 1, "place_Å": "-1.07 -4.29 -2.41", "from_the_nearest_atom_with_the_most_spin_Å": 4.0, "neighbours": "7 O at 2.06 to 2.23 Å", "spin_on_each_atom": {"HSE06": 0.008, "DD-PBE0": 0.008, "r²SCAN": 0.009, "PBEsol": 0.009}, "spin_in_its_sphere_in_HSE06": {"d": 0.006}, "isotropic_a_MHz": {"HSE06": 7.03, "DD-PBE0": 7.17, "r²SCAN": 6.53, "PBEsol": 7.87}, "axial_b_MHz": {"HSE06": 0.79, "DD-PBE0": 0.8, "r²SCAN": 0.75, "PBEsol": 0.83}, "principal_values_in_HSE06_MHz": [8.61, 6.43, 6.06], "axis_of_b_in_HSE06": "0.80 -0.53 -0.29"}], "agreement_between_methods": {"about": "Each is against HSE06. The overlap is 1 − Σ|s − s′|/Σ(|s| + |s′|) over all atoms, and is 1 where their spins are the same. The counts and the mean are over the shells above that have a principal value of 5 MHz or more in HSE06, and the mean is of the changes' sizes, in the principal value whose axis lies nearest to that of HSE06's largest. DD-PBE0 has nearly HSE06's share of exact exchange in this host, so their agreement is little test.", "DD-PBE0": {"overlap_of_the_atoms'_spins": 0.99, "shells_with_the_same_sign_of_a": "7 of 7", "same_strongest_shell": true, "mean_change_in_the_largest_principal_value_percent": 1}, "r²SCAN": {"overlap_of_the_atoms'_spins": 0.97, "shells_with_the_same_sign_of_a": "7 of 7", "same_strongest_shell": true, "mean_change_in_the_largest_principal_value_percent": 3}, "PBEsol": {"overlap_of_the_atoms'_spins": 0.93, "shells_with_the_same_sign_of_a": "7 of 7", "same_strongest_shell": true, "mean_change_in_the_largest_principal_value_percent": 13}}, "host_crystal": {"space_group": "P2_1/c", "primitive_cell_Å": ["5.1136 0.0000 -0.0068", "0.0000 5.1816 0.0000", "-0.8647 0.0000 5.2237"], "supercell_matrix": [[-1, 2, -1], [1, 2, 1], [2, -1, -1]], "nearest_image_Å": 12.4}, "run_times": ["a rough start in PBEsol or PBEsol+U, an HSE06 relaxation, and the couplings in HSE06 and then in the three other methods, in VASP (144 atoms): 12,952 s on 16 vCPUs (Intel Xeon)."]}